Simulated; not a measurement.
{"step": "Si–H + HCl → Si–Cl + H₂", "site": "a dangling bond on Si, backed by two Si and one O", "place": "0.6 Å into the Si from interface 1, the upper (001) face of Si under SiO₂", "stack": "HfO₂/SiO₂ on Si(001)", "series": ["a molecule that takes the H off one passivated site (at H102, a dangling bond on Si, backed by two Si and one O) in a stack of HfO₂/SiO₂ on Si(001), by the molecule", "the step X–H + HCl → X–Cl + H₂ (X is the site's own atom), at the dangling bonds in a stack of HfO₂/SiO₂ on Si(001)", "X–H + HCl → X–Cl + H₂ (X is the site's own atom), at the dangling bond that H102 leaves in a stack of HfO₂/SiO₂ on Si(001), and in stacks of the same bonding, by the channel's share of Ge"], "model": "The clean cell has 289 atoms and is 10.9 × 10.9 Å in the plane. It repeats 16 Å of Si, 6 Å of amorphous SiO₂, 10 Å of amorphous HfO₂ and 6 Å of amorphous SiO₂, with no vacuum. The cell is a periodic stack of 16 Å of Si(001), at its own r²SCAN lattice in the plane, and 10 Å of amorphous HfO₂, of about 9.5 g/cm³, with 6 Å of amorphous SiO₂ between them on each side. The channel's two faces have 24 Si–O and 4 Si–H bonds, and 2 Si–Si between their own atoms. The film has just enough oxygen to close every shell. The learned potentials NEP89 and PET-MAD melted the film and cooled it over about 160 ps, with restraints that kept the faces' chosen bonds, the layers and a small dipole, and kept it from crystallising. It was chosen from several such quenches for a clean gap and a weak field in the channel, in r²SCAN. r²SCAN made and undid 24 defects in it, to let it settle, and relaxed its atoms and its period. A real interface has many local structures, and this is only one model.", "method": "Plane-wave PAW DFT in our DFT code, with waves that fade out about a cutoff of 510 eV and end at 561, the one k-point (¼, ¼, ¼) and 0.01 eV of Gaussian smearing. A model of springs sketched routes for this step, with its possible partners and the sides from which they meet. A learned potential followed those, and proposed 2 routes. The meta-GGA r²SCAN took a single point at each one's top, and relaxed the ends of each, with all atoms free in a fixed lattice. It ran a climbing-image nudged elastic band of five inner images on 2 of them, and the one with about the lowest top is given, with a preference for the named bonds and for low ends. The screened hybrid HSE06 then relaxed that route's ends and band again. The values in the double range-separated hybrid HISS are single points on HSE06's structures. The values in r²SCAN+rVV10 and the GGA RPBE are single points on r²SCAN's structures. The periodic images of each stage's fitted dipole are removed by this study's own model of layered dielectrics. Every functional's start, top and end were solved with a search for lower electronic states. This is one step at one site of one model, and another mechanism can be lower. The energies have no vibrations, tunnelling or temperature.", "known_errors": "Against 10 measured activation energies of H₂'s reaction with dangling bonds and of the H's loss, with zero-point terms, HSE06 was 0.35 eV off on average (16% of their size). That missed our marks, but beat predicting no change between like cases. The others' mean misses were: HISS 0.36 eV (17%), r²SCAN 0.39 eV (18%). At the Si and Ge of a channel, its barriers counted from H₂ in the gas were on average 0.33 eV too low (21%), and its energies to free an H atom 0.48 eV too high (18%). Some of the measured barriers count from H₂ dissolved in the oxide, which could move that first error by 0.1 eV (6%) either way. Those are all in Si, SiGe, SiC or SiO₂, and no other material's, passivant's or step's energy was checked. In 162 cases drawn at random, a wider search from another seed found a top over 0.1 eV lower in r²SCAN for 11, by up to 1.05 eV (65% of its barrier). In 124 cases, VASP's r²SCAN barrier on the same structures differed by 0.01 eV on average (0.9%). A site alone was relaxed once from the clean stack's structure, with no search for lower forms. ", "notes": ["In r²SCAN another route's end, with the products placed otherwise, lies 0.25 eV under this one's, so the barrier from there is that much higher."], "conventions": "The reaction energy is the end's less the start's. Each is this route's own local minimum, with the reactants or the products side by side, and their lowest form can lie well under it. Atoms keep their numbers in the clean stack, but for added ones and the site's own H, which follow those, and z runs across the layers. Each near atom is given in one periodic image, so a bond may cross the cell's edge. An IAO charge is an atom's charge in our DFT code's intrinsic atomic orbitals.", "bonds_in_HSE06": {"broken": ["Si91–H290", "Hf140–Cl291", "Cl291–H292"], "formed": ["Si91–Cl291", "H290–H292"]}, "barrier_eV": {"HSE06": 2.59, "HISS": 2.68, "r²SCAN": 2.61, "r²SCAN+rVV10": 2.6, "RPBE": 2.79}, "reverse_barrier_eV": {"HSE06": 1.81, "HISS": 1.94, "r²SCAN": 1.93, "r²SCAN+rVV10": 1.94, "RPBE": 1.77}, "reaction_energy_eV": {"HSE06": 0.78, "HISS": 0.74, "r²SCAN": 0.68, "r²SCAN+rVV10": 0.65, "RPBE": 1.02}, "eV over the neutral passivated site alone and HCl in the gas": {"start": {"HSE06": -0.49, "HISS": -0.56, "r²SCAN": -0.71, "r²SCAN+rVV10": -1.0, "RPBE": -0.08}, "top": {"HSE06": 2.1, "HISS": 2.12, "r²SCAN": 1.89, "r²SCAN+rVV10": 1.6, "RPBE": 2.7}, "end": {"HSE06": 0.29, "HISS": 0.18, "r²SCAN": -0.04, "r²SCAN+rVV10": -0.35, "RPBE": 0.93}}, "eV over the neutral passivated site alone and H₂ in the gas": {"start": {"HSE06": -0.21, "HISS": -0.24, "r²SCAN": -0.21, "r²SCAN+rVV10": -0.3, "RPBE": -0.11}, "top": {"HSE06": 2.37, "HISS": 2.43, "r²SCAN": 2.4, "r²SCAN+rVV10": 2.3, "RPBE": 2.68}, "end": {"HSE06": 0.56, "HISS": 0.49, "r²SCAN": 0.47, "r²SCAN+rVV10": 0.36, "RPBE": 0.91}}, "reaction_energy_between_the_separated_parts_eV": {"HSE06": -0.27, "HISS": -0.31, "r²SCAN": -0.5, "r²SCAN+rVV10": -0.71, "RPBE": 0.02}, "agreement_of_the_functionals": {"spread_of_the_barrier": "0.20 eV, or 8% of HSE06's barrier", "all_give_the_reaction_energy_one_sign": true}, "paths": {"HSE06": {"distance_along_it_angstrom": [0.0, 1.77, 4.19, 6.71, 8.7, 11.35, 13.8], "uncorrected_energy_eV": [0.0, 0.37, 0.96, 1.69, 2.58, 1.48, 0.77], "lengths_angstrom": {"Si91–H290": [1.48, 1.48, 1.48, 1.47, 1.71, 2.5, 4.03], "Si91–Cl291": [6.66, 6.11, 4.88, 3.66, 2.61, 2.08, 2.08], "Hf140–Cl291": [2.73, 3.15, 4.62, 6.06, 7.22, 7.49, 7.43], "H290–H292": [5.21, 3.92, 2.27, 1.3, 0.8, 0.74, 0.74], "Cl291–H292": [1.32, 1.32, 1.28, 1.3, 1.86, 2.77, 4.21]}}, "r²SCAN": {"distance_along_it_angstrom": [0.0, 3.0, 5.35, 8.22, 10.3, 12.52, 13.65], "uncorrected_energy_eV": [0.0, 0.72, 1.42, 2.6, 1.78, 0.77, 0.67], "lengths_angstrom": {"Si91–H290": [1.48, 1.48, 1.48, 1.71, 2.25, 3.46, 4.04], "Si91–Cl291": [6.63, 5.28, 4.16, 2.64, 2.11, 2.08, 2.08], "Hf140–Cl291": [2.72, 4.17, 5.34, 7.14, 7.45, 7.41, 7.41], "H290–H292": [5.18, 3.08, 1.53, 0.81, 0.73, 0.74, 0.74], "Cl291–H292": [1.32, 1.3, 1.3, 1.85, 2.47, 3.82, 4.24]}}}, "hydrogen's_vibrations_in_r²SCAN": {"moving_atoms_with_all_others_held": ["H290", "H292"], "harmonic_modes_per_cm": {"start": [469, 681, 701, 792, 2187, 2408], "top": [421, 611, 712, 1243, 1380, 3317], "end": [195, 255, 393, 577, 663, 4488]}, "note": "The top's unstable mode needs atoms that are held here, so it isn't among these, and the top's zero-point term keeps a mode too many.", "zero_point_energy_to_add_eV": {"barrier": {"H": 0.028, "D": 0.02}, "reverse_barrier": {"H": 0.069, "D": 0.049}, "reaction_energy": {"H": -0.041, "D": -0.029}}}, "rates": {"about": "Estimates as (kT/h) exp(−barrier/kT), with any zero-point term above, and with no entropy or tunnelling. They are for atoms that already lie as at that end, so the supply of a reactant isn't in them. A barrier under 0.15 eV has none, nor has a path with no top between its ends, or an end that is held or that lies over a dip. The isotope ratio is from the harmonic partition functions of the modes above. An error of 0.1 eV is a factor of 18 at 125 °C, and of 6 at 400 °C.", "forward at 125 °C": {"log10_per_second": {"HSE06": -20.2, "HISS": -21.4, "r²SCAN": -20.5, "r²SCAN+rVV10": -20.3, "RPBE": -22.8}, "spread_in_decades": 2.6, "rate_over_that_with_D_for_every_moving_H": 0.8}, "forward at 400 °C": {"log10_per_second": {"HSE06": -6.5, "HISS": -7.1, "r²SCAN": -6.6, "r²SCAN+rVV10": -6.5, "RPBE": -8.0}, "spread_in_decades": 1.5, "rate_over_that_with_D_for_every_moving_H": 0.9}, "reverse at 125 °C": {"log10_per_second": {"HSE06": -10.9, "HISS": -12.5, "r²SCAN": -12.4, "r²SCAN+rVV10": -12.5, "RPBE": -10.4}, "spread_in_decades": 2.1, "rate_over_that_with_D_for_every_moving_H": 0.9}, "reverse at 400 °C": {"log10_per_second": {"HSE06": -0.9, "HISS": -1.9, "r²SCAN": -1.8, "r²SCAN+rVV10": -1.9, "RPBE": -0.6}, "spread_in_decades": 1.3, "rate_over_that_with_D_for_every_moving_H": 1.1}}, "electrons_in_HSE06": {"gap of Si, eV": 1.13, "start": {"iao_charges": {"H290": -0.1, "Cl291": -0.09, "H292": 0.26, "Si91": 0.67}}, "top": {"iao_charges": {"H290": 0.05, "Cl291": -0.47, "H292": 0.11, "Si91": 0.82}}, "end": {"iao_charges": {"H290": 0.0, "Cl291": -0.28, "H292": 0.0, "Si91": 0.83}}}, "ends_in_HSE06": {"start": [{"atom": "H290", "bonds_angstrom": {"Si91": 1.478}}, {"atom": "Cl291", "bonds_angstrom": {"H292": 1.316, "Hf140": 2.726}, "bond_angles_degrees": [100.4]}, {"atom": "H292", "bonds_angstrom": {"Cl291": 1.316}}, {"atom": "Si91", "bonds_angstrom": {"H290": 1.478, "O97": 1.659, "Si81": 2.311, "Si88": 2.325}, "bond_angles_degrees": [107.2, 107.3, 108.0, 110.0, 111.3, 113.2]}], "end": [{"atom": "H290", "bonds_angstrom": {"H292": 0.737}}, {"atom": "Cl291", "bonds_angstrom": {"Si91": 2.076}}, {"atom": "H292", "bonds_angstrom": {"H290": 0.737}}, {"atom": "Si91", "bonds_angstrom": {"O97": 1.653, "Cl291": 2.076, "Si81": 2.289, "Si88": 2.313}, "bond_angles_degrees": [98.4, 104.7, 108.4, 109.4, 117.2, 118.9]}]}, "near_atoms_in_HSE06_angstrom": {"start": {"H292": [3.19, 3.34, 2.64], "H290": [0.43, -0.02, -0.23], "Si91": [-0.36, -0.64, -1.32], "Cl291": [4.09, 2.38, 2.61], "O129": [-1.21, 0.14, 1.63], "O97": [-1.45, -1.73, -0.72], "O272": [0.67, -1.82, 1.73], "Si217": [-0.78, -1.29, 2.29], "Si175": [-1.5, 1.72, 1.83], "O205": [-0.07, 2.48, 1.86], "Si88": [-1.56, 1.0, -2.44], "O107": [-2.37, 2.29, 0.57], "Si81": [1.13, -1.77, -2.68], "O101": [2.63, -2.48, 0.03], "Si96": [-3.05, 2.03, -0.91], "O237": [-2.07, -2.29, 2.1], "O103": [2.06, 2.84, 0.28], "Si275": [0.88, 3.57, 1.15], "Si94": [-2.56, -2.86, -1.19], "O99": [-4.23, 0.95, -0.6], "O106": [4.71, -0.4, 0.36], "O105": [-3.07, -3.65, 0.14], "Si251": [-3.41, -3.09, 1.62], "O214": [1.67, 4.41, 2.32], "Si160": [4.92, -1.2, 1.74], "Si95": [-5.44, -0.05, -1.05], "O220": [-4.82, -2.29, 1.45], "O169": [-5.32, -0.32, 2.93], "Si254": [1.69, -5.06, 3.16], "O173": [3.75, 2.42, 5.7], "O201": [-4.61, 4.33, 3.64], "O241": [2.55, -5.24, 4.5], "Hf140": [5.52, 2.98, 4.85]}, "top, those over 0.1 Å from the start": {"H292": [0.0, 0.0, 0.0], "H290": [-0.8, -0.11, 0.04], "Si91": [-0.44, -0.73, -1.51], "Cl291": [1.73, 0.37, -0.56], "O129": [-1.3, 0.13, 1.85], "O97": [-1.52, -1.81, -0.89], "O101": [2.65, -2.59, 0.06], "O103": [2.19, 3.1, 0.38], "Si94": [-2.67, -2.94, -1.26], "O214": [1.43, 4.51, 2.4], "O220": [-4.84, -2.3, 1.58], "Si254": [1.59, -4.99, 3.22], "O173": [3.72, 2.44, 5.56], "O241": [2.47, -5.19, 4.55], "Hf140": [5.56, 3.0, 4.97]}, "end, those over 0.1 Å from the start": {"H292": [-3.02, -0.68, 0.54], "H290": [-3.62, -0.42, 0.88], "Si91": [-0.37, -0.66, -1.48], "Cl291": [0.98, 0.35, -0.26], "O103": [2.14, 2.98, 0.34], "O99": [-4.4, 1.13, -0.69], "O106": [4.79, -0.49, 0.36], "O105": [-3.14, -3.55, 0.14], "O214": [1.52, 4.47, 2.37], "O220": [-4.91, -2.41, 1.67], "O173": [3.74, 2.41, 5.54], "O201": [-4.61, 4.23, 3.63], "Hf140": [5.59, 2.96, 4.95]}}, "other_routes_in_r²SCAN": ["Its top lies 0.03 eV over the given one's."], "run_times": ["r²SCAN relaxation in our DFT code (289 atoms): 156 s on 16 vCPUs (AMD EPYC).", "r²SCAN single point with a search for lower states in our DFT code, 2 runs (289 atoms): 184 to 210 s each on 32 vCPUs (AMD EPYC).", "sketches of the reaction's routes from a model of springs: 4 s on 2 vCPUs (AMD EPYC).", "searches for saddles and their ends with a learned potential, and not DFT (291 atoms): 118 s on one shared H100.", "r²SCAN single point in our DFT code, 2 runs (291 atoms): 60 to 173 s each on 16 vCPUs (AMD EPYC, Intel Xeon).", "r²SCAN relaxation of a reaction's end in our DFT code, 5 runs (289 to 291 atoms): 149 to 601 s each on 16 vCPUs (AMD EPYC).", "r²SCAN elastic band in our DFT code, 2 runs (291 atoms): 1,799 to 2,540 s each on 32 vCPUs (AMD EPYC, Intel Xeon).", "r²SCAN single point with a search for lower states in our DFT code, 3 runs (291 atoms): 20 to 23 s each on one H100.", "HSE06 relaxation in our DFT code (289 atoms): 481 s on 32 vCPUs (AMD EPYC).", "HSE06 single point with a search for lower states in our DFT code, 4 runs (289 to 291 atoms): 74 to 85 s each on one H100.", "HSE06 relaxation of a reaction's end in our DFT code (291 atoms): 356 s on 32 vCPUs (AMD EPYC).", "HSE06 relaxation of a reaction's end in our DFT code (291 atoms): 39 s on one H100.", "HSE06 elastic band in our DFT code (291 atoms): 250 s on one H100.", "HSE06 relaxation of a reaction's end in our DFT code (289 atoms): 24 s on one H200.", "HSE06 single point with a search for lower states in our DFT code (289 atoms): 74 s on one H200.", "HISS single point with a search for lower states in our DFT code, 3 runs (291 atoms): 95 to 142 s each on one H100.", "HISS single point with a search for lower states in our DFT code, 2 runs (289 atoms): 100 to 105 s each on one H200.", "RPBE single point with a search for lower states in our DFT code, 3 runs (291 atoms): 13 to 15 s each on one H100.", "RPBE single point with a search for lower states in our DFT code, 2 runs (289 atoms): 88 to 114 s each on 32 vCPUs (AMD EPYC).", "r²SCAN+rVV10 single point with a search for lower states in our DFT code, 3 runs (291 atoms): 16 to 19 s each on one H100.", "r²SCAN+rVV10 single point with a search for lower states in our DFT code, 2 runs (289 atoms): 104 to 112 s each on 32 vCPUs (AMD EPYC).", "r²SCAN displacements of hydrogen in our DFT code, 3 runs (291 atoms): 738 to 890 s each on 16 vCPUs (AMD EPYC, Intel Xeon)."]}